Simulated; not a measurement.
{"formula": "CsSr2Nb3O10", "space_group": "P4/mmm", "property": "spin–orbit splittings at the band edges", "method": {"name": "r²SCAN with spin–orbit coupling", "program": "dft", "known_error": "In our tests on 11 semiconductors with no atom heavier than tellurium, r²SCAN's split-off energies were typically 5% under the measured ones (in Carrier and Wei, arXiv:cond-mat/0403409), while its gaps are usually too narrow, and its spin splittings have had only one test against measurement (Sakano et al., arXiv:1205.3005)."}, "notes": ["The bands, and so the gap, were made self-consistent with spin–orbit coupling, with no atom moved.", "The crystal has an inversion, which with time reversal keeps every level twofold, so no band's spins are split.", "The remaining notes are on the crystal's structure and ground state.", "The gap in r²SCAN is typically 20 to 30% too narrow, by our tests."], "values": {"r²SCAN_gap_without_the_coupling_eV": 1.97, "r²SCAN_gap_with_the_coupling_eV": 1.97, "valence_top_at": "A", "conduction_bottom_at": "Γ", "valence_spin_splitting_meV": 0, "valence_spin_splitting_coefficient_α_eV_Å": 0, "conduction_spin_splitting_meV": 0, "conduction_spin_splitting_coefficient_α_eV_Å": 0}, "structure": {"cell": {"a": 3.944, "c": 15.415}, "sites": [["Cs", "1a", 0, 0, 0], ["Sr", "2g", 0, 0, 0.3562], ["Nb", "1d", 0.5, 0.5, 0.5], ["Nb", "2h", 0.5, 0.5, 0.2178], ["O", "2e", 0, 0.5, 0.5], ["O", "2h", 0.5, 0.5, 0.1036], ["O", "2h", 0.5, 0.5, 0.3736], ["O", "4i", 0, 0.5, 0.2443]], "relaxed_in": "r²SCAN", "starting_structure": "a calculated one from the Materials Project"}, "ground_state": {"method": "r²SCAN", "program": "dft", "energy_above_hull_meV_per_atom": 0, "magnetic_order": "none"}, "notes_on_the_results": {"notes": ["Without the coupling, neither edge is a threefold level that lies clear of the other bands, so no split-off energy is given."]}, "run_times": {"this_property": ["r²SCAN+SOC single point with band energies (16 atoms, 32 k-points, with a search for the band edges over many further k-points): 10 s on 16 vCPUs (AMD EPYC)."]}}